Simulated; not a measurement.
{"formula": "CaNi3Si2", "space_group": "P6/mmm", "property": "band gap", "method": {"name": "HSE06, without phonons or spin–orbit coupling", "program": "dft", "known_error": "In our tests HSE06 closed several narrow gaps, of up to 0.3 eV, and an optical one of 0.75 eV. A zero can also be false where the real crystal has a lower symmetry."}, "structure": {"cell": {"a": 5.174, "c": 3.57}, "sites": [["Ca", "1a", 0, 0, 0], ["Ni", "3g", 0.5, 0, 0.5], ["Si", "2c", "1/3", "2/3", 0]], "relaxed_in": "r²SCAN", "starting_structure": "a calculated one from the Alexandria database"}, "values": {"band_gap_eV": 0.0}, "ground_state": {"method": "r²SCAN", "program": "dft", "energy_above_hull_meV_per_atom": 21, "band_gap_eV": 0.0, "magnetic_order": "none"}, "notes_on_the_results": {"notes": ["The remaining notes are on the crystal's structure and ground state.", "The crystal lies 21 meV per atom above another structure of this formula, one from our own calculations in space group Imma."]}, "run_times": {"this_property": ["HSE06 single point with band energies (6 atoms, 216 k-points, bands at 8 k-points): 23 s on 16 vCPUs (AMD EPYC)."]}}